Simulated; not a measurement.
{"step": "OH* → H* + O*", "covered_by": "Si*, 18 in the cell, or 15.4 a nm²", "face": "CoSi(100)", "about": "Part of a network of reactions for the thermal atomic layer deposition of CoSi on itself. The slab was cut from the crystal at rev-vdW-DF2's lattice (a = 4.419 Å), and is 7.5 Å thick, with its lowest 50% of atoms held and Co and Si outermost. In rev-vdW-DF2 it had the lowest surface energy, by only 1 to 3%, of 29 endings of 6 low-index faces that aren't polar, each in its smallest cell, at chemical potentials midway between those of the film's equilibria with its two neighbouring solids. In rev-vdW-DF2's tests of this slab with Cl, CO and an adatom, a finer k-mesh than the energies' moved an energy of adsorption by up to 0.008 eV (0.5%), a wider cell (where the site was the same) by 0.005 eV (0.3%), and more held layers by 0.01 eV (0.7%), where the percentages are of those energies' mean size. The clean slab has no moment in rev-vdW-DF2, but r²SCAN+rVV10 has a magnetic state that is 20 meV an atom lower, which isn't used.", "method": "Plane-wave PAW DFT in our DFT code. rev-vdW-DF2 made the structures and vibrations, from starts that learned potentials proposed, and r²SCAN+rVV10, optB88-vdW and RPBE are single points on those structures. optB88-vdW is close kin to rev-vdW-DF2, so their agreement shows little. RPBE has no dispersion, so it binds large fragments too weakly, to the slab and to each other. A star marks what is adsorbed. Energies are electronic, with no zero-point energy unless they say so. PET-MAD ran with D3 dispersion. The slab is Co48Si48, with its lowest 48 atoms held, in a cell of 1.17 nm² by 25 Å, with a dipole correction. Its k-mesh is 2×2 shifted for structures and 3×3 for energies, which are extrapolated from a Gaussian smearing of 0.2 eV. Each energy had a search for lower electronic states. rev-vdW-DF2's also tested for a magnet, and the other methods have spin only where it found one. In a bond or a structure the slab's atoms are marked (s) and the layer's (l), and z is from the slab's highest atom under the layer alone. Atoms count as bonded within 1.22 times the sum of their covalent radii plus 0.1 Å, and hollows of different stacking aren't told apart. Wavenumbers are with the slab held still, so by the reduced mass the stretch of a bond to one of its atoms is too low, by up to about half where that atom is much the lighter. The layer is held still too, so the stretch of a heavy atom's bond to one of its light atoms can be several times too low. The layer serves as the surface. Its atoms stay near their places in the lowest arrangement found in which all touch the slab, and none of the slab's moves by over about 1.8 Å. Each energy is taken against that layer alone. Whatever the equation names is added to the whole layer. Whether such a layer would form, or last at a process's temperature, isn't tested here. Each reactant and product is at its lowest found, in a cell of its own with the whole layer.", "the_layer_alone_in_rev-vdW-DF2": {"copies_by_their_bonds": {"Si to 1 Co and 1 Si": 10, "Si to 1 Co and 2 Si": 2, "Si to 2 Co and 2 Si": 2, "Si to 2 Co and 3 Si": 2, "Si to 2 Co and 1 Si": 1, "Si to 1 Co": 1}, "contacts_of_bonding_length_between_copies": {"Si–Si": 27}}, "search": "The learned potential PET-MAD began 18 scans and 40 guesses with the bonds half made, and refined the lowest. DFT tried 2 of its lowest paths, and a lower one may exist. Moves between sites are taken to be faster than the step.", "known_errors": ["Against 15 barriers of small molecules on Ru, Rh, Ir and NiAl, derived from measurements (three are those of functionals that match molecular beams, one of them RPBE), the mean absolute error was 0.41 eV (46% of the mean size) in rev-vdW-DF2, 0.50 (55%) in r²SCAN+rVV10, 0.35 (39%) in optB88-vdW and 0.16 (18%) in RPBE. On average rev-vdW-DF2 put the 7 from the gas 0.56 eV (77%) too low, the 5 splittings on the surface 0.29 eV (31%) too low and the 3 recombinations 0.28 eV (22%) too high. In rev-vdW-DF2, 29 differences between them of over 0.2 eV (0.87 on average) were 58% off, and 86% had the right sign. So rev-vdW-DF2 missed our pass mark (0.2 eV and 25%, with differences under 50% off and 85% right in sign). RPBE met it. Trends between faces are barely tested. No measured case had a halogen, a precursor or a large ligand, or was on Mo or a silicide.", "That check is of clean faces. Among spectators only two values were checked, water's binding among O on Ru and CO's barrier to burning among O on Rh (with 0.44 of a layer, against the measured 0.5), and the mean absolute error was 0.18 eV (20% of the mean size) in rev-vdW-DF2, 0.33 (37%) in r²SCAN+rVV10, 0.18 (21%) in optB88-vdW and 0.27 (30%) in RPBE. These are too few for a pass.", "A lower arrangement may exist. A fragment that is no step's reactant has seldom had such a start.", "Of 161 random states and tops on covered faces, a search twice as long from another seed found one lower by over 0.1 eV for 29 (18%), by 1.12 eV at most, and only a higher one for 25. It found one for 1 of the 2 that had none.", "In 14 random cases with no spin in the narrower cells, VASP's r²SCAN+rVV10 gave the saddles' heights over their two ends within 0.008 eV of this program's on average (1.0% of their mean size), and 0.04 eV at worst."], "outcome": "The top is a saddle that was converged on DFT's forces, with a negative curvature along its mode. DFT relaxations from its two sides gave the structures before and after it. Those could stop at 0.05 eV/Å, so either may be a shelf and no true minimum.", "top_above_the_reactants_eV": {"covered": {"rev-vdW-DF2": 1.19, "r²SCAN+rVV10": 1.02, "optB88-vdW": 1.22, "RPBE": 1.47, "range": "0.45 eV, 37% of their mean size (0.20 eV without RPBE)"}, "clean": {"rev-vdW-DF2": 1.15, "r²SCAN+rVV10": 1.23, "optB88-vdW": 1.2, "RPBE": 1.21}}, "top_above_the_products_eV": {"covered": {"rev-vdW-DF2": 1.77, "r²SCAN+rVV10": 1.75, "optB88-vdW": 1.86, "RPBE": 1.93, "range": "0.18 eV, 10% of their mean size (0.11 eV without RPBE)"}, "clean": {"rev-vdW-DF2": 0.96, "r²SCAN+rVV10": 0.99, "optB88-vdW": 1.06, "RPBE": 0.83}}, "reaction_energy_eV": {"covered": {"rev-vdW-DF2": -0.58, "r²SCAN+rVV10": -0.73, "optB88-vdW": -0.63, "RPBE": -0.47, "range": "0.26 eV, 43% of their mean size (0.15 eV without RPBE)", "signs": "agree"}, "clean": {"rev-vdW-DF2": 0.19, "r²SCAN+rVV10": 0.24, "optB88-vdW": 0.14, "RPBE": 0.38}}, "rise_of_the_top_from_the_clean_face_eV": {"rev-vdW-DF2": -0.35, "r²SCAN+rVV10": -0.5, "optB88-vdW": -0.42, "RPBE": -0.19, "range": "0.31 eV, 85% of their mean size (0.15 eV without RPBE)", "signs": "agree"}, "rates": {"about": "By transition-state theory, at kT/h over the highest in free energy of the top and the two sides, with no tunnelling, diffusion or count of equivalent paths. Where two fragments meet, a constant is per site, and is to be multiplied by both coverages. The adsorbate's atoms vibrate harmonically on a rigid slab, with imaginary modes and those under 50 cm⁻¹ raised to that, which understates the entropy of what is loosely bound. They leave out the layer's own vibrations and the entropy of its arrangements.", "°C": [200, 300, 400], "forward": {"rev-vdW-DF2_zero_point_change_to_the_top_eV": -0.15, "rev-vdW-DF2_prefactor_over_the_top_at_300_°C_per_s": "1.3e+12", "log10_rate_constant_per_s": {"rev-vdW-DF2": [1.0, 3.0, 4.3], "r²SCAN+rVV10": [2.9, 4.5, 5.7], "optB88-vdW": [0.7, 2.7, 4.1], "RPBE": [-1.9, 0.5, 2.3], "range": [4.8, 4.0, 3.4], "range_without_RPBE": [2.2, 1.8, 1.6]}}, "backward": {"rev-vdW-DF2_zero_point_change_to_the_top_eV": -0.08, "rev-vdW-DF2_prefactor_over_the_top_at_300_°C_per_s": "7.5e+12", "log10_rate_constant_per_s": {"rev-vdW-DF2": [-5.2, -2.0, 0.2], "r²SCAN+rVV10": [-5.0, -1.8, 0.4], "optB88-vdW": [-6.1, -2.8, -0.4], "RPBE": [-6.9, -3.5, -1.0], "range": [1.9, 1.7, 1.4], "range_without_RPBE": [1.1, 1.0, 0.8]}}}, "in_rev-vdW-DF2": {"apart": {"OH*": "O to 1 Si", "H*": "H to 1 Si", "O*": "O to 2 Si"}, "along_the_path": {"before": {"eV_against_the_top_on_the_structures_mesh": -0.58, "parting_O1–H2_Å": 0.98, "bonded": "O to 2 Si"}, "top": {"eV_against_the_top_on_the_structures_mesh": 0.0, "parting_O1–H2_Å": 1.23, "bonded": "O to 2 Si; H to 1 Si"}, "after": {"eV_against_the_top_on_the_structures_mesh": -1.02, "parting_O1–H2_Å": 2.46, "bonded": "O to 2 Si; H to 1 Si"}}, "at_the_top": {"bonds_to_the_slab_Å": {"O1–Si(l)": [1.77, 1.8], "H2–Si(l)": [1.81]}, "own_bonds_Å": {"O1–H2": 1.23}, "bader_charge_e": -1.25, "bader_charges_e": {"O1": -1.49, "H2": 0.24}, "work_function_eV": {"the_layer_alone": 4.58, "with_it": 4.52}, "wavenumbers_cm-1": "1279i 299 427 499 833 1128", "structure_Å": "O1 0.00 0.00 2.49; H2 1.16 0.35 2.64; Si(l) 0.56 -1.52 1.77; Si(l) -1.21 0.79 1.41; Si(l) 2.89 0.37 2.09"}}, "doubts": ["Some of these results are doubtful; see the notes after them."], "notes_on_the_results": {"doubts": ["OH* moves an atom of the slab or the layer by 1.15 Å, so it doesn't simply lie on the face as that was cut.", "OH* on the clean face has a moment, but r²SCAN+rVV10 would make the whole slab a magnet. So that method ran without spin, and its energy includes rev-vdW-DF2's change with spin, of -0.00 eV.", "H* moves an atom of the slab or the layer by 1.09 Å, so it doesn't simply lie on the face as that was cut.", "The top moves distant atoms of the slab or the layer by up to 0.49 Å, so its energy may include a change of the face itself.", "The clean face's top has a moment, but r²SCAN+rVV10 would make the whole slab a magnet. So that method ran without spin, and its energy includes rev-vdW-DF2's change with spin, of -0.00 eV."]}, "run_times": ["a search for a fragment's layers with the learned potential PET-MAD (120 atoms): 4,148 s on 16 vCPUs (AMD EPYC).", "anneals by molecular dynamics, and relaxations with a learned potential, and not DFT (114 atoms): 152 s on one shared H100.", "relaxations with a learned potential, and not DFT (114 atoms): 2 s on one shared H100.", "rev-vdW-DF2 relaxation of a slab in our DFT code, 5 runs (114 atoms): 94 to 194 s each on 16 vCPUs (AMD EPYC).", "rev-vdW-DF2 single point on a slab in our DFT code, with a search for lower electronic states, 4 runs (114 to 116 atoms): 40 to 974 s each on 16 vCPUs (AMD EPYC, Intel Xeon).", "a search for a fragment's poses with the learned potential PET-MAD (116 atoms): 265 s on 16 vCPUs (Intel Xeon).", "a search for a step's saddles with the learned potential PET-MAD (116 atoms): 2,319 s on 16 vCPUs (Intel Xeon).", "rev-vdW-DF2 search for a saddle and its ends in our DFT code, with the learned potential PET-MAD choosing the steps (116 atoms): 1,991 s on 16 vCPUs (Intel Xeon).", "r²SCAN+rVV10 single point on a slab in our DFT code, with a search for lower electronic states, 2 runs (114 to 116 atoms): 251 to 403 s each on 16 vCPUs (Intel Xeon).", "optB88-vdW single point on a slab in our DFT code, with a search for lower electronic states, 2 runs (114 to 116 atoms): 77 to 145 s each on 16 vCPUs (AMD EPYC, Intel Xeon).", "RPBE single point on a slab in our DFT code, with a search for lower electronic states, 2 runs (114 to 116 atoms): 68 to 122 s each on 16 vCPUs (AMD EPYC, Intel Xeon).", "rev-vdW-DF2 force constants of an adsorbate by finite differences in our DFT code (116 atoms): 268 s on 16 vCPUs (Intel Xeon)."]}